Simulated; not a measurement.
{"formula": "SmMoO4Cl", "space_group": "C2/m", "property": "band gap", "method": {"name": "HSE06, without phonons or spin–orbit coupling", "program": "our DFT code", "known_error": "In our tests on 25 oxides of early transition metals to which it gave 2 to 4 eV, HSE06 missed the measured gap, mostly an edge of absorption, by 0.4 eV on average, and was usually too wide."}, "notes": ["HSE06's band edges were sought on its k-mesh, at points where the ground state's bands lie at or near their edges, and where its own levels pointed to a narrower gap. So a place that symmetry doesn't fix is usually taken from those bands, and is only rough.", "Real 4f levels can lie within the gap, and absorb light below it.", "Coordinates of k are in the reciprocal axes of the conventional cell.", "The remaining notes are on the crystal's structure and ground state.", "Sm is calculated as trivalent, with its 4f electrons held in the core, so their moment and levels are left out. Its PAW file is pslibrary's, regenerated with an added f projector that was set by agreement with VASP.", "Sm's empty 4f level may really lie below the conduction band, and narrow the gap."], "values": {"band_gap_eV": 3.92, "gap_type": "indirect", "valence_top_at": "Γ", "conduction_bottom_at": "zone-boundary point k = (0, 0, 0.5)", "least_direct_gap_eV": 4.28, "least_direct_gap_at": "near k = (0.04, 0, 0.11)"}, "structure": {"cell": {"a": 10.383, "b": 7.38, "c": 6.918, "beta": 106.84}, "sites": [["Sm", "4i", 0.2229, 0, 0.1125], ["Mo", "4i", 0.3626, 0, 0.7324], ["O", "4i", 0.2947, 0, 0.4709], ["O", "4i", 0.4617, 0, 0.2053], ["O", "8j", 0.1969, 0.3142, 0.1513], ["Cl", "4i", 0.0104, 0, 0.7621]], "relaxed_in": "r²SCAN", "starting_structure": "a calculated one from the Materials Project"}, "ground_state": {"method": "r²SCAN", "program": "our DFT code", "energy_above_hull_meV_per_atom": 0, "band_gap_eV": 3.07, "magnetic_order_without_4f_moments": "none"}, "run_times": {"this_property": ["Our DFT code, HSE06 single point with band energies (14 atoms, 3×3×3 k-mesh, bands at 7 k-points): 67 s on 16 vCPUs (AMD EPYC)."]}}